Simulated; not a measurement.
{"formula": "In4AsP3", "space_group": "Amm2", "property": "Pockels effect", "method": {"name": "r²SCAN perturbation theory for χ⁽²⁾, the Raman tensors and the Born charges, and r²SCAN+rVV10 finite displacements for the vibrations at Γ, in a clamped cell at 0 K and at low optical frequency", "program": "The DFT code, with our own scripts for combining those by Veithen, Gonze and Ghosez's formula", "known_error": "In our tests on three crystals whose gaps in r²SCAN are under 1.5 eV, CdSe's r was 0.9 times the measured one, GaAs's 1.4 times, and CuCl's had the wrong sign."}, "notes": ["r is in Voigt's notation, with x, y and z along a, b and c. Symmetry gives the entries that aren't listed, and all change sign in the inverted crystal.", "Each largest value is over all polarisations of the light and directions of the field. The field's sense, which isn't given, is the one that makes r positive, and its parts' signs follow that.", "A field E changes the refractive index n by −n³rE/2."], "caution": "The crystal's structure or ground state is in some doubt; see the notes after the results.", "structure": {"cell": {"a": 4.195, "b": 8.392, "c": 11.87}, "sites": [["In", "2a", 0, 0, 0], ["In", "2a", 0, 0, 0.4955], ["In", "4e", 0.5, 0.2456, 0.2438], ["As", "2b", 0.5, 0, 0.8704], ["P", "2b", 0.5, 0, 0.371], ["P", "4d", 0, 0.2493, 0.6208]], "relaxed_in": "r²SCAN+rVV10", "starting_structure": "a calculated one from the Materials Project"}, "values": {"largest_r_pm_per_V": 3.09, "largest_n3r_pm_per_V": 101, "largest_n3r_over_the_permittivity_along_the_field_pm_per_V": 7.7, "of_the_largest_r": {"light_polarised": "at θ = 54° from z and φ = 90° from x", "field": "at θ = 55° from z and φ = 90° from x", "electrons_part_pm_per_V": 4.24, "ions_part_pm_per_V": -1.15, "clamped_permittivity_along_the_field": 13.1, "vibrations_that_give_most": [{"frequency_cm-1": 299, "part_pm_per_V": -0.4, "kinetic_energy": "81% on P and 19% on In"}, {"frequency_cm-1": 222, "part_pm_per_V": -0.26, "kinetic_energy": "71% on As and 29% on In"}, {"frequency_cm-1": 298, "part_pm_per_V": -0.21, "kinetic_energy": "80% on P and 19% on In"}]}, "r_pm_per_V": {"r42": -2.66, "r23": -2.65, "r51": 2.61, "r13": 2.59, "r33": -0.09}, "electrons_parts_pm_per_V": {"r42": -3.66, "r23": -3.65, "r51": 3.62, "r13": 3.6, "r33": -0.09}, "ions_parts_pm_per_V": {"r42": 1.0, "r23": 1.0, "r51": -1.01, "r13": -1.02, "r33": -0.01}, "refractive_indices_for_light_polarised": {"along a": 3.206, "along b": 3.202, "along c": 3.199}}, "ground_state": {"method": "r²SCAN+rVV10", "program": "dft", "energy_above_hull_meV_per_atom": 4, "magnetic_order": "none"}, "notes_on_the_results": {"notes": ["The electrons' response keeps r²SCAN's own gap, which is about 0.8 eV on its k-mesh, though a mesh can miss the band edges. The cell is clamped, as above its acoustic resonances, so the part that a piezoelectric strain adds is left out.", "The product n³r is largest for about the same light and field as r.", "The ratio of n³r to the clamped permittivity along the field is largest for about the same light and field as r.", "The remaining notes are on the crystal's structure and ground state.", "At its size, the gap in r²SCAN+rVV10 is typically 20 to 40% too narrow, by our tests, and can be under half the real one."]}, "run_times": {"this_property": ["r²SCAN DFPT Raman tensors and χ⁽²⁾ with their ground state (8 atoms, 96 k-points, 832-point k-mesh for the density and further k-points of its own for the field's response): 10 min on 16 vCPUs (AMD EPYC).", "r²SCAN+rVV10 finite-difference Γ-point phonons with their ground state (8 atoms, 225 k-points): 3.1 min on 4 vCPUs (AMD EPYC 9R05).", "r²SCAN DFPT permittivity and Born charges with their ground state (8 atoms, 225 k-points, 225-point k-mesh for the density and further k-points of its own for the field's response): 65 s on 16 vCPUs (AMD EPYC).", "Together these used 3.2 vCPU-hours."]}}